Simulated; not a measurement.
{"formula": "RbTl2MnI6", "space_group": "P1", "property": "magnetic ground state among collinear orders", "method": {"name": "r²SCAN+U+rVV10 (U = 1.7 eV on Mn)", "program": "dft", "known_error": "On oxides and halides with a U in our tests, it told rightly whether a magnet has a net moment or is an antiferromagnet in 158 of 184, missed measured ordered moments by 0.3 μB on average, and gave an order to 10 of 11 that really have none. Its competing phases and elements may have used any of our builds. Put on one zero, their energies agreed within 0.13 meV per atom in nine of ten, but about one magnetic run in fifty ended in another state."}, "notes": ["The moments are spins alone, and a site's is that within a sphere whose radius is about 0.4 of its atom's shortest bond.", "A label such as Tl1 counts that element's sites, in the structure's order.", "The values with spin–orbit coupling rest on a further run, with no atom moved and the spins started along c. All the others leave it out.", "The polarisation is averaged over about 0.1 eV.", "Moments that are too large can reverse the polarisation's sign, as they do in iron."], "caution": "Some of these results are doubtful; see the notes after them.", "structure": {"cell": {"a": 7.529, "b": 7.694, "c": 8.147, "alpha": 72.73, "beta": 69.88, "gamma": 73.75}, "sites": [["Rb", "1a", 0, 0, 0], ["Tl", "1a", 0.2158, 0.1545, 0.3616], ["Tl", "1a", 0.5482, 0.5578, 0.9933], ["Mn", "1a", 0.1341, 0.5876, 0.6482], ["I", "1a", 0.0239, 0.495, 1.0309], ["I", "1a", 0.38, 0.815, 0.6407], ["I", "1a", 0.4547, 0.3767, 0.4486], ["I", "1a", 0.4965, 0.0034, 1.0286], ["I", "1a", 0.9112, 0.9005, 0.4794], ["I", "1a", 0.8777, 0.3774, 0.6449]], "relaxed_in": "r²SCAN+U+rVV10 (U = 1.7 eV on Mn)", "starting_structure": "a calculated one from the Alexandria database"}, "values": {"magnetic_order": "ferromagnetic", "kind_of_order_is_decided_in_this_method": true, "net_moment_μB_per_formula_unit": 4.02, "magnetisation_T": 0.11, "site_moments_μB": {"Tl1": -0.17, "Mn": 4.54, "I3": -0.1, "I4": -0.12, "I5": -0.09, "I6": -0.05}, "with_spin_orbit": {"sizes_of_spin_moments_μB": {"Tl": {"from": 0.01, "to": 0.16}, "Mn": 4.53}, "net_spin_moment_μB_per_formula_unit": 4.11}, "without_it_on_the_same_k_points": {"sizes_of_spin_moments_μB": {"Tl": {"from": 0.01, "to": 0.18}, "Mn": 4.54}, "net_spin_moment_μB_per_formula_unit": 4.02}, "list_of_orders": [{"order": "parallel spins", "energy_meV_per_magnetic_atom": 0}, {"order": "spins opposed in none of the Mn–Mn pairs at 7.53 Å, none at 7.69 Å and half at 8.15 Å", "energy_meV_per_magnetic_atom": 5.7}, {"order": "spins opposed in all of the Mn–Mn pairs at 7.53 Å, none at 7.69 Å and none at 8.15 Å", "energy_meV_per_magnetic_atom": 9.1}, {"order": "spins opposed in none of the Mn–Mn pairs at 7.53 Å, none at 7.69 Å and all at 8.15 Å", "energy_meV_per_magnetic_atom": 11.2}]}, "ground_state": {"method": "r²SCAN+U+rVV10", "program": "dft", "energy_above_hull_meV_per_atom": 101}, "notes_on_the_results": {"notes": ["By their coarse meshes of k-points, the list's energies can be several meV off.", "The crystal's relaxation moved far from the starting structure.", "This is the lowest state found from 13 collinear starts. The list's distances and energies, per Mn, are from rougher runs with fewer k-points, on the structure relaxed from parallel spins. With the two compared states relaxed and with the full k-points, the best other state of short period (spins opposed in all of the pairs at 7.53 Å, none at 7.69 Å and none at 8.15 Å) lies 7.9 meV per Mn higher. An order that turns over less often, as with two layers up and two down, or unevenly, as with one spin in four, lies closer to parallel spins, at +4.7 meV per Mn with the full k-points, but isn't counted as the best other state. The list leaves out further states, from +20 up.", "The electrons with a U may settle in several states, and this is the lowest that a search found in this cell.", "It isn't a half-metal: the majority spin has a gap of 0.28 eV, but the bands that touch have opposite spins.", "The crystal comes out as a metal with its U, which suits insulators: a U favours moments, and an order of charges or orbitals that would open a gap can be missed.", "Spin–orbit coupling takes the ground state's density of states at the Fermi level from 0.17 to 0.24 per eV per atom."]}}